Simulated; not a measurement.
{"formula": "Tl2MnSb2Se6", "space_group": "C2/m", "property": "orbital make-up of the electronic states", "method": {"name": "r²SCAN+rVV10, with Löwdin's projections of the states", "program": "our DFT code", "known_error": "In our tests on 61 crystals, our DFT code and VASP agreed within 0.05 eV on a centre and 1 point on a share nine times in ten, but another choice of orbitals often changes a share by 10 to 60% of itself, and typically moves a centre by 0.1 eV, or by 0.3 for an early metal's d and 0.7 for a metal's p."}, "notes": ["Our DFT code projects the states on free atoms' orbitals, made orthogonal by Löwdin's method, and our own script averages over energy, so counts and shares are approximate.", "A shell's centre is the mean energy of the middle 80% of its filled states, over all its element's atoms, and its marks are the means around their 10% and 90% points. Its count includes its share of the bonds, so a formally empty shell has one too.", "Energies are from the Fermi level, and states are counted down to −12 eV, or −17 for Tl 6s, Tl 6p, Sb 5s, Sb 5p and Se 4p. A shell may have gaps between its marks, so its centre is a mean and needn't be a level. Weight in a distant band can pull a mark far out, and the centre too.", "Densities of states are of both spins, and are converged to about 5%, except beside narrow peaks and in dips. Those at the Fermi level are averaged over about 0.1 eV, so beside a steep edge they take in its tail.", "The rest of the states lies in shells that aren't named, such as most elements' outer s, or in no orbital, as between the atoms. Most metals' empty p shells aren't projected on, so their neighbours' counts and shares take in part of that weight.", "These states are calculated without spin–orbit coupling, which would split Sb 5p, Se 4p and Tl 6p.", "The remaining notes are on the crystal's structure and ground state.", "Without a U, r²SCAN+rVV10 can turn an insulating sulfide or selenide with moments into a metal, as r²SCAN did GaV₄S₈ in our tests, though most such metals had no gap in HSE06 either.", "r²SCAN+rVV10 can give a metal moments that are too large, or that the real one lacks, and can choose the wrong order."], "values": {"filled_shells": {"Tl 6s": {"electrons_per_atom": 1.8, "centre_eV": -4.92, "lower_mark_eV": -6.6, "upper_mark_eV": -1.1}, "Tl 6p": {"electrons_per_atom": 1.1, "centre_eV": null, "lower_mark_eV": null, "upper_mark_eV": -0.8}, "Mn 3d": {"electrons_per_atom": 5.3, "centre_eV": -3.25, "lower_mark_eV": -4.3, "upper_mark_eV": -1.3}, "Sb 5s": {"electrons_per_atom": 1.9, "centre_eV": -8.64, "lower_mark_eV": -13.2, "upper_mark_eV": -1.1}, "Sb 5p": {"electrons_per_atom": 2.5, "centre_eV": null, "lower_mark_eV": null, "upper_mark_eV": -2.2}, "Se 4p": {"electrons_per_atom": 4.5, "centre_eV": -2.84, "lower_mark_eV": -5.8, "upper_mark_eV": -0.8}}, "states_at_the_fermi_level_per_eV_per_atom": 0.44, "mean_states_per_eV_per_atom_in_ranges_from_the_fermi_level": {"−1.5 to 0 eV": 0.47, "−0.3 to 0 eV": 0.57, "0 to 0.3 eV": 0.38, "0 to 1.5 eV": 0.12}, "shares_at_the_fermi_level_percent": {"Se 4p": 66, "Mn 3d": 11, "Sb 5s": 10, "Tl 6p": 5, "Tl 6s": 3, "Sb 5p": 2, "the rest": 3}, "states_at_the_fermi_level_per_eV_per_atom_of_its_element": {"Tl 6s": 0.07, "Tl 6p": 0.12, "Mn 3d": 0.54, "Sb 5s": 0.25, "Sb 5p": 0.043, "Se 4p": 0.53}}, "structure": {"cell": {"a": 6.826, "b": 11.846, "c": 7.836, "beta": 108.39}, "sites": [["Tl", "4g", 0, 0.1762, 0], ["Mn", "2c", 0, 0, 0.5], ["Sb", "4h", 0, 0.3311, 0.5], ["Se", "4i", 0.2381, 0, 0.2959], ["Se", "8j", 0.2321, 0.1519, 0.7079]], "relaxed_in": "r²SCAN+rVV10", "starting_structure": "a calculated one from the Alexandria database"}, "ground_state": {"method": "r²SCAN+rVV10", "program": "our DFT code", "energy_above_hull_meV_per_atom": 51, "magnetic_order": "ferromagnetic"}, "notes_on_the_results": {"notes": ["Part of Tl 6p lies far down, among the s bands, which pull its lower mark down to −13.5 eV, and can pull its centre too, which comes out at −5.07 eV, so neither is given as a value.", "Part of Sb 5p lies far down, among the s bands, which pull its lower mark down to −12.0 eV, and can pull its centre too, which comes out at −4.69 eV, so neither is given as a value.", "Within 1.5 eV of the Fermi level the density of states, per eV and atom and averaged over about 0.1 eV, is highest (0.82) at the lower end of that range. Unaveraged, it is under 0.002, as in a gap or a very light band, from about +0.73 to +1.33 eV."]}, "run_times": {"this_property": ["Our DFT code, r²SCAN+rVV10 single point with density of states (11 atoms, 180 k-points, 1,296-point k-mesh for the density of states, spin-polarised): 4.1 min on 16 vCPUs (Intel Xeon)."]}}